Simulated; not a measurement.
{"formula": "FeGa3", "space_group": "P4_2/mnm", "property": "Seebeck coefficient against doping and temperature", "of": {"carriers": "holes"}, "method": {"name": "Boltzmann equation at a constant relaxation time, on HSE06's bands with spin–orbit coupling, as our own script fitted them to its levels and r²SCAN's", "program": "The DFT code and BoltzTraP2 26.3.1", "known_error": "In our tests on 16 doped crystals with gaps under 1 eV in r²SCAN, it missed 66 measured coefficients by 20 μV/K in the median, and nine in ten by under 70."}, "notes": ["BoltzTraP2 interpolated the bands from 148 k-points that symmetry leaves distinct, and misses further points near the edges by about 2 meV.", "In an intermetallic compound of a transition metal, HSE06 can make the gap far too wide.", "Each mass is that of one parabolic band with as many holes and the same conductivity or Seebeck coefficient. Those are of the holes alone, and count the undoped crystal's own among them.", "The values without an axis are for grains of all orientations side by side.", "While one sign of carrier conducts, the coefficient depends on how the relaxation time changes with energy, and not on its length. The second set of values has scattering in proportion to the density of states, which in doped crystals missed measurements by more, nearly always falling short, and sometimes had the wrong sign.", "The highest power factor is sought among the dopings of 10¹⁷ to 10²¹ per cm³ that give the coefficient the carriers' own sign, and leave the Fermi level within 0.5 eV of the gap.", "Doping only moves the Fermi level in the static crystal's bands, which is crude at 10²¹ per cm³. Phonon drag and polarons are left out, and whether the crystal can be so doped or so heated isn't calculated.", "The remaining notes are on the crystal's structure and ground state.", "In an intermetallic compound, boride, carbide or silicide of a transition metal, the gap in r²SCAN can be too wide as well as too narrow."], "caution": "Some of these results are doubtful; see the notes after them.", "structure": {"cell": {"a": 6.185, "c": 6.495}, "sites": [["Fe", "4f", 0.157, 0.157, 0], ["Ga", "4c", 0, 0.5, 0], ["Ga", "8j", 0.3447, 0.3447, 0.2637]], "relaxed_in": "r²SCAN", "starting_structure": "a measured one from the Crystallography Open Database"}, "values": {"net_doping_per_cm3": [1e+18, 1e+19, 1e+20, 1e+21], "seebeck_coefficient_microvolt_per_K": {"300 K": [595, 397, 207, 64], "600 K": [684, 487, 292, 119], "900 K": [324, 525, 343, 158]}, "seebeck_coefficient_with_scattering_by_density_of_states_microvolt_per_K": {"300 K": [549, 352, 167, 25], "600 K": [630, 434, 239, 60], "900 K": [130, 457, 284, 95]}, "seebeck_coefficient_by_axis_microvolt_per_K": {"a": {"300 K": [623, 426, 233, 72], "600 K": [707, 510, 313, 133], "900 K": [292, 544, 364, 177]}, "c": {"300 K": [579, 382, 191, 56], "600 K": [667, 469, 274, 104], "900 K": [357, 507, 323, 137]}}, "conductivity_over_relaxation_time_1e18_per_ohm_m_s": {"300 K": [0.028, 0.28, 2.7, 22], "600 K": [0.024, 0.24, 2.3, 20], "900 K": [0.044, 0.2, 1.9, 16]}, "conductivity_over_relaxation_time_by_axis_1e18_per_ohm_m_s": {"a": {"300 K": [0.015, 0.15, 1.5, 17], "600 K": [0.015, 0.15, 1.5, 15], "900 K": [0.033, 0.14, 1.4, 13]}, "c": {"300 K": [0.054, 0.54, 5.0, 34], "600 K": [0.04, 0.4, 3.8, 29], "900 K": [0.065, 0.3, 2.9, 23]}}, "undoped_seebeck_coefficient_microvolt_per_K": {"600 K": 37, "900 K": 78}, "undoped_seebeck_coefficient_with_scattering_by_density_of_states_microvolt_per_K": {"600 K": -302, "900 K": -110}, "undoped_seebeck_coefficient_by_axis_microvolt_per_K": {"a": {"600 K": -88, "900 K": 29}, "c": {"600 K": 165, "900 K": 131}}, "undoped_conductivity_over_relaxation_time_1e18_per_ohm_m_s": {"600 K": 0.0011, "900 K": 0.038}, "undoped_conductivity_over_relaxation_time_by_axis_1e18_per_ohm_m_s": {"a": {"600 K": 0.00081, "900 K": 0.03}, "c": {"600 K": 0.0016, "900 K": 0.055}}, "undoped_carriers_of_each_sign_per_cm3": {"600 K": 2.3e+16, "900 K": 1.1e+18}, "fermi_level_below_the_valence_band_top_eV": {"300 K": [-0.12, -0.06, 0.01, 0.14], "600 K": [-0.29, -0.17, -0.05, 0.12], "900 K": [-0.45, -0.32, -0.13, 0.08]}, "conductivity_mass_in_electron_masses": {"300 K": [1.0, 1.0, 1.1, 1.3], "600 K": [1.2, 1.2, 1.2, 1.4], "900 K": [1.5, 1.5, 1.5, 1.7]}, "seebeck_mass_in_electron_masses": {"300 K": [2.2, 2.2, 2.2, 2.2], "600 K": [2.2, 2.2, 2.2, 2.2], "900 K": [2.2, 2.2, 2.2, 2.2]}, "highest_power_factor_over_relaxation_time_1e10_W_per_m_K2_s": {"300 K": 13, "600 K": 29, "900 K": 41}, "doping_at_that_power_factor_per_cm3": {"300 K": 2e+20, "600 K": 6e+20, "900 K": 8e+20}, "seebeck_coefficient_at_that_power_factor_microvolt_per_K": {"300 K": 143, "600 K": 157, "900 K": 172}, "gap_of_these_bands_eV": 0.94}, "ground_state": {"method": "r²SCAN", "program": "dft", "energy_above_hull_meV_per_atom": 0, "magnetic_order": "none"}, "notes_on_the_results": {"notes": ["The bands are r²SCAN's, corrected by a fit to HSE06's own levels at 60 k-points. Near the edges the fit misses a point that is left out of it by about 26 meV, on average.", "The bands have a gap of 0.94 eV, against a gap of 0.63 eV in r²SCAN with spin–orbit coupling.", "Within 0.3 eV of their top, the valence bands have maxima at a point near k = (0.5, 0.4, 0.5) (one valley) and at A (one valley, 0.01 eV lower). Here k is in the reciprocal axes of the conventional cell. Near the conduction band's bottom the fit misses one of HSE06's own levels by 131 meV. Valleys with a barrier of under 15 meV between them count as one.", "The undoped crystal's own electrons and holes change the coefficient by 10 μV/K or more up to 10¹⁹ per cm³ at 900 K, and the second set's often at heavier doping and lower temperature too. Those values hang on the gap, and on giving electrons and holes the same relaxation time.", "The undoped values hang on the gap, and the coefficient above all on the assumption that electrons and holes have the same relaxation time. At 600 and 900 K the two sets disagree even in its sign, so the bands alone don't settle it. At 600 K they hold only for a perfect crystal, since a real one's defects can outnumber so few carriers. At 300 K the gap is too wide for the sums to give them."]}, "run_times": {"this_property": ["r²SCAN+SOC single point with band energies, 7 runs (16 atoms, 5×5×5 k-mesh): from 20 s (bands at 8 k-points) to 34 s (bands at 55 k-points) on 16 vCPUs (AMD EPYC), summing to 3.3 min.", "Gaussian-process model of a hybrid's correction to the bands, 5 runs: 2 to 4 s each on 4 vCPUs, summing to 13 s.", "HSE06+SOC single point with band energies, 9 runs (16 atoms, 3×3×3 k-mesh, bands at 6 k-points, light settings): 1.8 to 2.0 min each on 32 vCPUs (AMD EPYC), summing to 17 min.", "BoltzTraP2, band interpolation and Boltzmann transport (16 atoms, 14 bands, 148 irreducible k-points): 10 s on 4 vCPUs (AMD EPYC).", "BoltzTraP2, band interpolation and search for valleys (16 atoms, 14 bands, 148 irreducible k-points): 5 s on 4 vCPUs (AMD EPYC).", "Together these used 10 vCPU-hours."]}}